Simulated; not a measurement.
{"fragment": "Rh(C2H4)2(acac)", "formula": "RhC9H15O2", "covered_by": "acac*, 3 in the cell, or 1.7 a nm²", "abbreviations": {"acac": "acetylacetonate, C5H7O2"}, "face": "Rh(211)", "about": "Part of a network of reactions for the thermal atomic layer deposition of Rh on itself. The slab was cut from the crystal at rev-vdW-DF2's lattice (a = 3.811 Å), and is 8.4 Å thick, with its lowest 50% of atoms held. It has (111) terraces three atoms wide, between (100) steps. In rev-vdW-DF2's tests of this slab with Cl, CO and an adatom, a finer k-mesh than the energies' moved an energy of adsorption by up to 0.02 eV (1.3%), a wider cell (where the site was the same) by 0.006 eV (0.4%), and more held layers by 0.03 eV (1.7%), where the percentages are of those energies' mean size. The clean slab has no moment in rev-vdW-DF2, but r²SCAN+rVV10 has a magnetic state that is 2 meV an atom lower, which isn't used.", "method": "Plane-wave PAW DFT in our DFT code. rev-vdW-DF2 made the structures and vibrations, from starts that learned potentials proposed, and r²SCAN+rVV10, optB88-vdW and RPBE are single points on those structures. optB88-vdW is close kin to rev-vdW-DF2, so their agreement shows little. RPBE has no dispersion, so it binds large fragments too weakly, to the slab and to each other. A star marks what is adsorbed. Energies are electronic, with no zero-point energy unless they say so. PET-MAD ran with D3 dispersion. The slab is Rh120, with its lowest 60 atoms held, in a cell of 1.78 nm² by 30 Å, with a dipole correction. Its k-mesh is 2×2 shifted for structures and 2×2 shifted for energies, which are extrapolated from a Gaussian smearing of 0.2 eV. Each energy had a search for lower electronic states. rev-vdW-DF2's also tested for a magnet, and the other methods have spin only where it found one. In a bond or a structure the slab's atoms are marked (s) and the layer's (l), and z is from the slab's highest atom under the layer alone. Atoms count as bonded within 1.22 times the sum of their covalent radii plus 0.1 Å, and hollows of different stacking aren't told apart. Wavenumbers are with the slab held still, so by the reduced mass the stretch of a bond to one of its atoms is too low, by up to about half where that atom is much the lighter. The layer is held still too, so the stretch of a heavy atom's bond to one of its light atoms can be several times too low. The layer's copies are spectators, and whatever the equation names is added to them. Every structure has that same count, which stay whole on the slab but are arranged anew, and its energy is taken against the layer alone, as its own search arranged it, which needn't be the lowest way. What is added can squeeze the spectators into the rest of a small cell, which can cost more than on a wide face at this coverage. Only a metal atom that is added, bare or in a complex, may bond to spectators, and not if one of its ligands is their like. Any other bond to one counts as another species, and so as another step. Whether such a layer would form, or last at a process's temperature, isn't tested here.", "the_layer_alone_in_rev-vdW-DF2": {"copies_by_their_bonds": {"C to 1 Rh (×2); O to 1 Rh (×2)": 2, "C to 1 Rh (×3); O to 1 Rh (×2)": 1}}, "known_errors": ["Against 9 binding energies of H, O and small molecules on Ru, Rh and Ir, derived from measurements, the mean absolute error was 0.33 eV (29% of the mean size) in rev-vdW-DF2, 0.49 (43%) in r²SCAN+rVV10, 0.33 (29%) in optB88-vdW and 0.29 (25%) in RPBE. In rev-vdW-DF2, all of them were too strong. RPBE's error is mostly that of NH₃ and two alkanes, which it binds too weakly or not at all. In rev-vdW-DF2, 7 differences between them of over 0.2 eV (0.61 on average) were 25% off, and 100% had the right sign. So rev-vdW-DF2 missed our pass mark (0.2 eV and 25%, with differences under 50% off and 85% right in sign). Trends between faces are barely tested. No measured case had a halogen, a precursor or a large ligand, or was on Mo or a compound.", "In all 26 whole reactions that were checked against tabulated enthalpies (of metal halides, carbonyls and RuO₄), all four methods put the way from the gaseous precursor to the film too far uphill, by a mean 1.6 to 1.9 eV a molecule (47% to 57% of the mean size). Their spread doesn't show this error, and how it's shared among the steps is unknown.", "That check is of clean faces. Among spectators only two values were checked, water's binding among O on Ru and CO's barrier to burning among O on Rh (with 0.44 of a layer, against the measured 0.5), and the mean absolute error was 0.18 eV (20% of the mean size) in rev-vdW-DF2, 0.33 (37%) in r²SCAN+rVV10, 0.18 (21%) in optB88-vdW and 0.27 (30%) in RPBE. These are too few for a pass.", "A lower arrangement may exist. A fragment that is no step's reactant has seldom had such a start.", "Of 161 random states and tops on covered faces, a search twice as long from another seed found one lower by over 0.1 eV for 29 (18%), by 1.12 eV at most, and only a higher one for 25. It found one for 1 of the 2 that had none.", "In 14 random cases with no spin in the narrower cells, VASP's r²SCAN+rVV10 gave the saddles' heights over their two ends within 0.008 eV of this program's on average (1.0% of their mean size), and 0.04 eV at worst."], "search": "The learned potential PET-MAD relaxed 56 starts, and then 32 changes to the lowest. The starts brought the free molecule down onto the layer or into a hole in it, or took its poses from the clean face, so a lower form may lie behind a barrier. Some were set aside, as it bonded to a spectator (4 starts); it broke up (1 start). Another learned potential relaxed the lowest again. DFT relaxed 5 of the proposed structures.", "reaction": "Rh(C2H4)2(acac)(g) → Rh(C2H4)2(acac)*", "its_energy_eV": {"covered": {"rev-vdW-DF2": -1.38, "r²SCAN+rVV10": -2.01, "optB88-vdW": -1.61, "RPBE": 1.83, "range": "3.84 eV, 225% of their mean size (0.63 eV without RPBE)", "signs": "differ, but only by RPBE's"}, "clean": {"rev-vdW-DF2": -2.76, "r²SCAN+rVV10": -3.37, "optB88-vdW": -2.76, "RPBE": -0.04}}, "rise_from_the_clean_face_eV": {"rev-vdW-DF2": 1.38, "r²SCAN+rVV10": 1.36, "optB88-vdW": 1.15, "RPBE": 1.87, "range": "0.72 eV, 50% of their mean size (0.23 eV without RPBE)", "signs": "agree"}, "in_rev-vdW-DF2": {"bonded": "Rh to 2 Rh; C to 1 Rh (×3); O to 1 Rh (×2)", "bonded_on_the_clean_face": "Rh to 2 Rh; C to 1 Rh (×3); H to 1 Rh; O to 1 Rh (×2)", "bonds_to_the_slab_Å": {"Rh1–Rh(s)": [3.12, 3.13], "C18–Rh(s)": [2.17], "O19–Rh(s)": [2.15], "C20–Rh(s)": [2.15], "C22–Rh(s)": [2.19], "O27–Rh(s)": [2.2]}, "own_bonds_Å": {"Rh1–C2": 2.12, "Rh1–C5": 2.12, "C2–C5": 1.4, "Rh1–C8": 2.11, "Rh1–C11": 2.13, "C8–C11": 1.4, "C14–C18": 1.51, "Rh1–O19": 2.09, "C18–O19": 1.35, "C18–C20": 1.46, "C20–C22": 1.44, "C22–C23": 1.5, "Rh1–O27": 2.06, "C22–O27": 1.37}, "bader_charge_e": -0.35, "bader_charges_e": {"Rh1": 0.68, "C2": -0.08, "C5": -0.1, "C8": -0.11, "C11": -0.08, "C14": 0.02, "C18": 0.52, "O19": -1.02, "C20": -0.1, "C22": 0.49, "C23": 0.02, "O27": -1.02}, "work_function_eV": {"the_layer_alone": 4.52, "with_it": 3.81}, "wavenumbers_cm-1": "53 62 76 89 112 126 142 161 168 179 201 212 220 241 256 257 283 294 314 376 384 414 420 428 466 478 500 547 549 636 693 727 784 784 801 825 854 894 909 928 944 954 956 980 997 1001 1008 1095 1166 1173 1190 1208 1218 1246 1261 1341 1352 1386 1400 1404 1412 1414 1418 1434 1466 1479 2856 2898 2903 2914 2975 2985 3013 3014 3017 3022 3042 3079 3094 3099 3127", "to_the_nearest_spectators_Å": ["H26–H(l) 2.16", "H25–O(l) 2.34", "H9–C(l) 2.60"], "structure_Å": "Rh1 0.00 0.00 2.18; C2 -0.06 1.50 3.67; H3 -0.87 1.34 4.40; H4 0.94 1.56 4.11; C5 -0.33 2.08 2.42; H6 -1.33 2.39 2.11; H7 0.48 2.64 1.91; C8 -2.05 -0.40 1.88; H9 -2.61 0.53 1.74; H10 -2.13 -1.12 1.05; C11 -1.68 -0.87 3.15; H12 -1.98 -0.33 4.06; H13 -1.47 -1.93 3.29; C14 4.40 0.01 2.17; H15 5.15 -0.65 1.69; H16 4.56 1.03 1.80; H17 4.57 0.00 3.26; C18 3.01 -0.47 1.88; O19 2.04 0.45 2.09; C20 2.73 -1.89 1.99; H21 3.52 -2.49 2.46; C22 1.46 -2.55 1.82; C23 1.20 -3.85 2.53; H24 0.68 -3.62 3.48; H25 2.13 -4.39 2.74; H26 0.54 -4.48 1.93; O27 0.30 -1.91 1.47; Rh(s) -0.34 0.98 -0.77; Rh(s) 2.19 0.16 -0.04; Rh(s) 2.61 -2.58 -0.04; Rh(s) 0.21 -1.68 -0.71; H(l) -1.51 -5.15 2.13; O(l) 3.94 -5.53 1.79; C(l) -4.01 2.47 2.74"}, "notes": ["Rh(C2H4)2(acac)* is bound differently on the clean face (Rh to 2 Rh; C to 1 Rh (×3); H to 1 Rh; O to 1 Rh (×2)), so the two faces' values are of unlike states."], "run_times": ["a search for a fragment's layers with the learned potential PET-MAD (260 atoms): 11,988 s on 16 vCPUs (AMD EPYC).", "anneals by molecular dynamics, and relaxations with a learned potential, and not DFT (162 atoms): 139 s on one shared H100.", "relaxations with a learned potential, and not DFT, 2 runs (162 to 189 atoms): 2 to 3 s each on one shared H100.", "rev-vdW-DF2 relaxation of a slab in our DFT code, 9 runs (162 to 189 atoms): 449 to 2,415 s each on 16 vCPUs (AMD EPYC, Intel Xeon).", "rev-vdW-DF2 single point on a slab in our DFT code, with a search for lower electronic states, 5 runs (162 to 189 atoms): 150 to 1,700 s each on 16 vCPUs (AMD EPYC, Intel Xeon).", "a search for a fragment's poses with the learned potential PET-MAD (147 atoms): 2,095 s on 16 vCPUs (AMD EPYC).", "a search for a fragment's poses among spectators with the learned potential PET-MAD (189 atoms): 3,212 s on 16 vCPUs (Intel Xeon).", "r²SCAN+rVV10 single point on a slab in our DFT code, with a search for lower electronic states, 3 runs (162 to 189 atoms): 321 to 1,139 s each on 16 vCPUs (AMD EPYC, Intel Xeon).", "optB88-vdW single point on a slab in our DFT code, with a search for lower electronic states, 3 runs (162 to 189 atoms): 233 to 428 s each on 16 vCPUs (Intel Xeon).", "RPBE single point on a slab in our DFT code, with a search for lower electronic states, 3 runs (162 to 189 atoms): 109 to 174 s each on 16 vCPUs (AMD EPYC, Intel Xeon).", "a run of our DFT code that needed more memory (189 atoms): 1,526 s on 16 vCPUs (Intel Xeon).", "rev-vdW-DF2 single point on a slab in our DFT code, with a search for lower electronic states (189 atoms): 358 s on 32 vCPUs (AMD EPYC).", "rev-vdW-DF2 force constants of an adsorbate by finite differences in our DFT code, 5 runs (189 atoms): 2,310 to 7,710 s each on 16 vCPUs (AMD EPYC, Intel Xeon).", "rev-vdW-DF2 relaxation with a molecule's height held in our DFT code, with the learned potential PET-MAD choosing the steps (189 atoms): 717 s on 16 vCPUs (AMD EPYC)."]}